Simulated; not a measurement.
{"formula": "Mg8RhAg2", "space_group": "Immm", "property": "orbital make-up of the electronic states", "method": {"name": "r²SCAN, with Löwdin's projections of the states", "program": "our DFT code", "known_error": "In our tests on 61 crystals, our DFT code and VASP agreed within 0.05 eV on a centre and 1 point on a share nine times in ten, but another choice of orbitals often changes a share by 10 to 60% of itself, and typically moves a centre by 0.1 eV, or by 0.3 for an early metal's d and 0.7 for a metal's p."}, "notes": ["Our DFT code projects the states on free atoms' orbitals, made orthogonal by Löwdin's method, and our own script averages over energy, so counts and shares are approximate.", "A shell's centre is the mean energy of the middle 80% of its filled states, over all its element's atoms, and its marks are the means around their 10% and 90% points. Its count includes its share of the bonds, so a formally empty shell has one too.", "Energies are from the Fermi level, and states are counted down to −12 eV. A shell may have gaps between its marks, so its centre is a mean and needn't be a level. Weight in a distant band can pull a mark far out, and the centre too.", "Densities of states are of both spins, and are converged to about 5%, except beside narrow peaks and in dips. Those at the Fermi level are averaged over about 0.1 eV, so beside a steep edge they take in its tail."], "caution": "Some of these results are doubtful; see the notes after them.", "values": {"filled_shells": {"Rh 4d": {"electrons_per_atom": 9.0, "centre_eV": -2.04, "lower_mark_eV": -2.9, "upper_mark_eV": -1.1}, "Ag 4d": {"electrons_per_atom": 9.9, "centre_eV": -5.53, "lower_mark_eV": -5.8, "upper_mark_eV": -5.1}}, "states_at_the_fermi_level_per_eV_per_atom": 0.3, "mean_states_per_eV_per_atom_in_ranges_from_the_fermi_level": {"−1.5 to 0 eV": 0.41, "−0.3 to 0 eV": 0.32, "0 to 0.3 eV": 0.32, "0 to 1.5 eV": 0.28}, "shares_at_the_fermi_level_percent": {"Rh 4d": 12, "Ag 4d": 1, "the rest": 87}, "states_at_the_fermi_level_per_eV_per_atom_of_its_element": {"Rh 4d": 0.4, "Ag 4d": 0.02}}, "structure": {"cell": {"a": 4.542, "b": 7.569, "c": 12.281}, "sites": [["Mg", "4g", 0, 0.3053, 0], ["Mg", "4i", 0, 0, 0.1366], ["Mg", "8l", 0, 0.2235, 0.3495], ["Rh", "2b", 0, 0.5, 0.5], ["Ag", "4j", 0.5, 0, 0.3014]], "relaxed_in": "r²SCAN", "starting_structure": "a calculated one from the Alexandria database"}, "ground_state": {"method": "r²SCAN", "program": "our DFT code", "energy_above_hull_meV_per_atom": 36, "magnetic_order": "none"}, "notes_on_the_results": {"notes": ["Within 1.5 eV of the Fermi level the density of states, per eV and atom and averaged over about 0.1 eV, is highest (0.55) at the lower end of that range. Within 1.5 eV of the Fermi level it is lowest (0.20) at +1.35 eV.", "The rest of the states lies in shells that aren't named, such as most elements' outer s, or in no orbital, as between the atoms. At the Fermi level it is so large that the named shells are a poor description. Most metals' empty p shells aren't projected on, so their neighbours' counts and shares take in part of that weight."]}, "run_times": {"this_property": ["Our DFT code, r²SCAN single point with density of states (11 atoms, 8×8×8 k-mesh, 16×16×16 k-mesh for the density of states): 65 s on 16 vCPUs (AMD EPYC)."]}}